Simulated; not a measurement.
{"formula": "NaBiCuBr5", "space_group": "C2/c", "property": "orbital make-up of the electronic states", "method": {"name": "r²SCAN+rVV10, with Löwdin's projections of the states", "program": "our DFT code", "known_error": "In our tests on 61 crystals, our DFT code and VASP agreed within 0.05 eV on a centre and 1 point on a share nine times in ten, but another choice of orbitals often changes a share by 10 to 60% of itself, and typically moves a centre by 0.1 eV, or by 0.3 for an early metal's d and 0.7 for a metal's p."}, "notes": ["Our DFT code projects the states on free atoms' orbitals, made orthogonal by Löwdin's method, and our own script averages over energy, so counts and shares are approximate.", "A shell's centre is the mean energy of the middle 80% of its filled states, over all its element's atoms, and its marks are the means around their 10% and 90% points. Its count includes its share of the bonds, so a formally empty shell has one too.", "Energies are from the valence-band top, and states are counted down to −12 eV, or −17 for Bi 6s, Bi 6p and Br 4p. A shell may have gaps between its marks, so its centre is a mean and needn't be a level. Weight in a distant band can pull a mark far out, and the centre too.", "The shares of the highest filled and the lowest empty state are means over any states that are degenerate with them. Those within 0.3 eV can differ, since a flatter band nearby can outweigh that state.", "The rest of the states lies in shells that aren't named, such as most elements' outer s, or in no orbital, as between the atoms. Most metals' empty p shells aren't projected on, so their neighbours' counts and shares take in part of that weight.", "These states are calculated without spin–orbit coupling, which would split Bi 6p and Br 4p.", "The remaining notes are on the crystal's structure and ground state.", "r²SCAN binds monovalent Cu in halides too weakly against divalent Cu and the metal, by 0.3 to 0.5 eV for each Cu atom in our tests against measurement. So it makes the real CuCl, CuBr and CuI unstable, and halides with less Cu too stable.", "r²SCAN+rVV10 puts Cu's and Ag's filled d levels too high, so such a compound's gap is typically 1 to 2 eV too narrow, and can close.", "With spin–orbit coupling a gap in r²SCAN+rVV10 is usually too narrow, so it needn't be nearer the real one than the gap without."], "values": {"filled_shells": {"Bi 6s": {"electrons_per_atom": 2.0, "centre_eV": -10.73, "lower_mark_eV": -13.8, "upper_mark_eV": -4.3}, "Bi 6p": {"electrons_per_atom": 2.0, "centre_eV": null, "lower_mark_eV": null, "upper_mark_eV": -2.5}, "Cu 3d": {"electrons_per_atom": 9.8, "centre_eV": -0.61, "lower_mark_eV": -2.9, "upper_mark_eV": -0.1}, "Br 4p": {"electrons_per_atom": 5.5, "centre_eV": -3.13, "lower_mark_eV": -4.8, "upper_mark_eV": -1.6}}, "shares_within_0.3_eV_of_the_valence_band_top_percent": {"Cu 3d": 76, "Br 4p": 21, "Bi 6p": 1, "the rest": 2}, "shares_within_0.3_eV_of_the_conduction_band_bottom_percent": {"Bi 6p": 65, "Br 4p": 22, "Cu 3d": 1, "the rest": 12}, "shares_of_the_highest_filled_state_percent": {"Cu 3d": 72, "Br 4p": 26, "Bi 6s": 1, "the rest": 2}, "shares_of_the_lowest_empty_state_percent": {"Bi 6p": 66, "Br 4p": 20, "Cu 3d": 1, "the rest": 13}}, "structure": {"cell": {"a": 8.591, "b": 12.22, "c": 10.082, "beta": 111.68}, "sites": [["Na", "4e", 0, 0.3933, 0.25], ["Bi", "4a", 0, 0, 0], ["Cu", "4e", 0, 0.6952, 0.25], ["Br", "4e", 0, 0.1111, 0.25], ["Br", "8f", 0.1588, 0.1936, 0.6474], ["Br", "8f", 0.1648, 0.4224, 0.9478]], "relaxed_in": "r²SCAN+rVV10", "starting_structure": "a calculated one from the Alexandria database"}, "ground_state": {"method": "r²SCAN+rVV10", "program": "our DFT code", "energy_above_hull_meV_per_atom": 53, "magnetic_order": "none"}, "notes_on_the_results": {"notes": ["Part of Bi 6p lies far down, among the s bands, which pull its lower mark down to −13.5 eV, and can pull its centre too, which comes out at −5.29 eV, so neither is given as a value."]}, "run_times": {"this_property": ["Our DFT code, r²SCAN+rVV10 single point with density of states (16 atoms, 48 k-points, 486-point k-mesh for the density of states): 53 s on 16 vCPUs (Intel Xeon)."]}}